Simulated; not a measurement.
{"formula": "NiSeS", "space_group": "P3m1", "property": "electric field gradients and quadrupole couplings", "method": {"name": "r²SCAN+rVV10", "program": "our DFT code", "known_error": "In our tests on 74 crystals, 83 quadrupole couplings of various elements lay typically 10% from the measured ones, and within 25% four times in five, though small ones can be far off."}, "notes": ["The gradients are for atoms at rest. Vzz is the tensor's principal value of largest size. A coupling is the size of eQVzz/h, for the isotope's tabulated quadrupole moment Q (Stone, IAEA, INDC(NDS)-0833, 2021).", "The gradient at Ni is less sure than the known error says. In our repeats of gradients over 0.3 × 10²¹ V/m² that passed our other checks, our DFT code's and VASP's sizes differed by over a quarter at 17 of 48 sites of Ni and 12 of 44 of Ir, against 4% of all others."], "caution": "Some of these results are doubtful; see the notes after them.", "structure": {"cell": {"a": 3.447, "c": 4.86}, "sites": [["Ni", "1a", 0, 0, 0], ["Se", "1b", "1/3", "2/3", 0.2616], ["S", "1c", "2/3", "1/3", 0.7719]], "relaxed_in": "r²SCAN+rVV10", "starting_structure": "a calculated one from the Alexandria database"}, "values": {"sites": {"Ni": {"Vzz_1e21_V_per_m2": 0.93, "asymmetry": 0.0, "isotope": "61Ni", "quadrupole_coupling_size_MHz": 3.65, "highest_NQR_line_MHz": 1.82}, "Se": {"Vzz_1e21_V_per_m2": 4.48, "asymmetry": 0.0}, "S": {"Vzz_1e21_V_per_m2": 2.08, "asymmetry": 0.0, "Vzz_axis": "along c", "isotope": "33S", "quadrupole_coupling_size_MHz": 3.5, "highest_NQR_line_MHz": 1.75}}}, "ground_state": {"method": "r²SCAN+rVV10", "program": "our DFT code", "energy_above_hull_meV_per_atom": 63, "magnetic_order": "none"}, "notes_on_the_results": {"notes": ["By Löwdin's projections, S's p orbital along the axis of Vzz holds 1.46 electrons, and the two across it 1.51 each on average. These counts move charge from anions to cations, so they compare only between sites with like neighbours, and to about 0.03 electron. In our tests an imbalance of under 0.2 electron followed the gradient poorly.", "At Ni and Se, a coarser mesh of k-points may change the gradient by up to a quarter, or by 0.04 × 10²¹ V/m² where it is small.", "The remaining notes are on the crystal's structure and ground state.", "Another structure of this formula, one from the Materials Project in space group P2_13, lies 46 meV per atom below the crystal."]}, "run_times": {"this_property": ["Our DFT code, r²SCAN+rVV10 single point with electric field gradients, 2 runs (3 atoms): 13 s (9,792 k-points) and 22 s (23,552 k-points) on 16 vCPUs.", "Our DFT code, r²SCAN+rVV10 single point (3 atoms, 5,082 k-points): 65 s on 4 vCPUs (Intel Xeon).", "Together these used 14 vCPU-minutes."]}}